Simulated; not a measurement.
{"formula": "CrW2Se2S4", "space_group": "R3m", "property": "magnetic ground state among collinear orders", "method": {"name": "r²SCAN+rVV10", "program": "dft", "known_error": "On insulators without a U in our tests, it told rightly whether a magnet has a net moment or is an antiferromagnet in 124 of 135, missed measured ordered moments by 0.4 μB on average, and gave an order to 9 of 22 that really have none. Its competing phases and elements may have used one too. Put on one zero, their energies agreed within 0.13 meV per atom in nine of ten, but about one magnetic run in fifty ended in another state."}, "notes": ["The moments are spins alone, and a site's is that within a sphere whose radius is about 0.4 of its atom's shortest bond.", "A label such as Se1 counts that element's sites, in the structure's order.", "The values with spin–orbit coupling rest on a further run, with no atom moved and the spins started along c. All the others leave it out."], "caution": "Some of these results are doubtful; see the notes after them.", "structure": {"cell": {"a": 3.199, "c": 56.987}, "sites": [["Cr", "3a", 0, 0, 0], ["W", "3a", 0, 0, 0.2213], ["W", "3a", 0, 0, 0.4454], ["Se", "3a", 0, 0, 0.3053], ["Se", "3a", 0, 0, 0.3614], ["S", "3a", 0, 0, 0.0848], ["S", "3a", 0, 0, 0.1393], ["S", "3a", 0, 0, 0.5273], ["S", "3a", 0, 0, 0.5818]], "relaxed_in": "r²SCAN+rVV10", "starting_structure": "a calculated one from the Alexandria database"}, "values": {"magnetic_order": "antiferromagnetic", "kind_of_order_is_decided_in_this_method": true, "net_moment_μB_per_formula_unit": 0.0, "site_moments_μB": {"Cr": [2.04, -2.04], "Se1": [0.06, -0.06], "Se2": [0.06, -0.06]}, "with_spin_orbit": {"sizes_of_spin_moments_μB": {"Cr": 2.04}}, "without_it_on_the_same_k_points": {"sizes_of_spin_moments_μB": {"Cr": 2.04}}, "list_of_orders": [{"order": "the ground state's order (spins opposed in 2/3 of the Cr–Cr pairs at 3.20 Å, 1/3 at 5.54 Å and none at 19.09 Å)", "energy_meV_per_magnetic_atom": -275}, {"order": "spins opposed in 2/3 of the Cr–Cr pairs at 3.20 Å, 2/3 at 5.54 Å and none at 19.09 Å", "energy_meV_per_magnetic_atom": -207}, {"order": "parallel spins", "energy_meV_per_magnetic_atom": 0}, {"order": "spins opposed in none of the Cr–Cr pairs at 3.20 Å, none at 5.54 Å and all at 19.09 Å", "energy_meV_per_magnetic_atom": 0.0}]}, "ground_state": {"method": "r²SCAN+rVV10", "program": "dft", "energy_above_hull_meV_per_atom": 59}, "notes_on_the_results": {"notes": ["By their coarse meshes of k-points, the list's energies can be several meV off.", "The crystal's relaxation began in space group P3m1 with 9 atoms in the primitive cell, and didn't keep that symmetry.", "Spins are opposed in 2/3 of the Cr–Cr pairs at 3.20 Å. The spins form (110) layers 1.6 Å apart, two up and two down.", "This is the lowest state found from 15 collinear starts. The list's distances and energies, per Cr, are from rougher runs with fewer k-points, on one structure from earlier in the search, far from the final one. With the two compared states relaxed and with the full k-points, this state lies 241 meV per Cr below the state without moments.", "The state without moments gains 65 meV per Cr by a distortion that changes the crystal's symmetry, to which an opposed order led, and the comparison allows for that.", "Calculated moments can open a gap as narrow as this crystal's in one that is really a metal, as r²SCAN's do in TaSe₂, though a real gap may also be wider."]}}